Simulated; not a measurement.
{"formula": "NaYbS2", "space_group": "R-3m", "property": "relaxed structure and ground state", "method": {"name": "PBE", "program": "VASP 6.6.1", "in_general": "The crystal is relaxed with density functional theory in VASP, a plane-wave PAW code, using PBE, a GGA functional, with spin. DFT starts from a learned potential's guess (PET-MAD or PET-OMat) where that lies near the starting structure, and from the starting structure too where the guess goes far. A few collinear magnetic orders are tried wherever a moment survives, and the relaxation keeps the starting symmetry unless such an order lowers it. All this is at 0 K, for perfectly ordered crystals, without zero-point energy, spin–orbit coupling, a Hubbard U or long-range dispersion forces. VASP gives the energies, forces and stresses, and our own optimiser moves the atoms and the cell, with the stress corrected for the finite cutoff.", "caveats": ["The ground state's runs didn't search the filling of the open d or f shell, so a state of lower energy, perhaps with a gap, may have been missed."]}, "notes": ["Yb's 4f electrons are in the valence. Functionals often place such levels poorly, and we haven't tested PBE on them."], "caution": "Some of these results are doubtful; see the notes after them.", "values": {"volume_Å3_per_atom": 22.56, "density_g_per_cm3": 4.79, "formation_energy_eV_per_atom": -1.57, "band_gap_eV": 0.0, "magnetic_order": "antiferromagnetic", "net_spin_moment_μB_per_formula_unit": 0.0, "largest_atomic_spin_moment_μB": 0.52}, "structure": {"cell": {"a": 3.964, "c": 19.891}, "sites": [["Na", "3a", 0, 0, 0], ["Yb", "3b", 0, 0, 0.5], ["S", "6c", 0, 0, 0.2415]], "relaxed_in": "PBE", "starting_structure": "a measured one from the Crystallography Open Database", "before_relaxation": {"space_group": "R-3m", "cell": {"a": 3.901, "c": 19.736}, "sites": [["Na", "3a", 0, 0, 0], ["Yb", "3b", 0, 0, 0.5], ["S", "6c", 0, 0, 0.2428]]}}, "measured": ["Measured at 293 K: a = 3.901 Å and c = 19.736 Å (Schleid and Lissner, European Journal of Solid State and Inorganic Chemistry 30, 829, 1993; COD 4030532). The relaxed volume is 4.1% larger. In the measured cell, the relaxed fractional coordinates put every atom within 0.03 Å of its measured place."], "notes_on_the_results": {"notes": ["Relaxed NaYbS₂: space group R-3m, 4 atoms in the primitive cell, 22.56 Å³ per atom, 4.79 g/cm³", "Neighbours: Na has 6 S at 2.93 Å [NaS₆ octahedron, angles 85 to 95°]. Yb has 6 S at 2.73 Å [YbS₆ octahedron, angles 87 to 93°]. S has 3 Yb at 2.73 Å and 3 Na at 2.93 Å. The shortest Na–Na distance is 3.96 Å and Yb–Yb 3.96 Å.", "Formation energy: −1.570 eV per atom, from bcc Na (space group Im-3m), fcc Yb (space group Fm-3m) and orthorhombic S₈ (space group Fddd).", "Magnetism: undecided, since the lowest states are too close to rank with confidence. One has a net moment of 0.7 μB per formula unit, and the results here are for another, which is antiferromagnetic, with no net moment. Spins are parallel out to 6.87 Å, and opposed in all of the Yb–Yb pairs at 7.01 Å and in none at 7.93 Å. The spins form alternating (001) layers, 6.6 Å apart. The moments within atomic spheres, whose radii are about 0.4 of each atom's shortest bond and so grow with it, are Yb ±0.52, S ±0.08 μB.", "This is the lowest state found from 11 collinear starts. On the structure relaxed from parallel spins, rougher runs with fewer k-points give the states these energies in meV per Yb, by the share of Yb–Yb pairs that are opposed: this order (none at 3.96 Å, none at 6.87 Å and all at 7.01 Å), −4.1; parallel, 0; 2/3 at 3.96 Å, 2/3 at 6.87 Å and 1/3 at 7.01 Å, +5.6; 2/3 at 3.96 Å, 2/3 at 6.87 Å and 2/3 at 7.01 Å, +5.7. With the full k-points, and relaxed only where that promised a gain, this state lies 2.5 meV per Yb below parallel spins. Relaxing this order promised next to no gain, so its structure is the one to which the parallel start relaxed. The list leaves out further states, from +7.9 up.", "Band gap (PBE): none, so it is a metal. The density of states at the Fermi level, averaged over about 0.1 eV, is 1.30 per eV per atom."]}, "run_times": {"this_calculation": ["VASP, PBE single point, 15 runs: from 17 s (4 atoms, 256 k-points, light settings) to 4.5 min (8 atoms, 675 k-points, spin-polarised) on 16 vCPUs, summing to 18 min.", "VASP, PBE single point, 2 runs (16 atoms, 64 k-points, spin-polarised, light settings): 2.2 to 2.8 min each on 32 vCPUs (Intel Xeon).", "The learned potential PET-OMat, finite-difference Hessian to precondition DFT's relaxation, 3 runs (4 atoms): 9 to 11 s each on 4 vCPUs (Intel Xeon), summing to 29 s.", "VASP, PBE relaxation, 3 runs (4 atoms, spin-polarised): from 2.1 min (242 k-points, 5 steps) to 2.8 min (1,350 k-points, 2 steps) on 16 vCPUs (Intel Xeon), summing to 7.5 min.", "VASP, PBE single point with band energies (8 atoms, 675 k-points, bands at 88 k-points, spin-polarised): 6.4 min on 16 vCPUs (AMD EPYC).", "Together these used 11 vCPU-hours."]}}